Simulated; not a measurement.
{"material": "amorphous Ba₀.₇Hf₀.₃O₀.₇₉N₀.₃₄ on 4H-SiC", "family": "amorphous insulators on GaN and silicon carbide", "design": {"channel": "4H-SiC", "host": "Ba", "guest": "Hf", "share": 0.3, "nitrogen": 0.3}, "what": "one cell of amorphous Ba₀.₇Hf₀.₃O₀.₇₉N₀.₃₄", "formula": "Ba30Hf13N14O35", "method": "Quenched from the melt with the learned potential PET-MAD, which also gave the vibrations, and relaxed with its cell in r²SCAN (our DFT code). The gap with vibrations is from one snapshot, so its difference from the gap at rest is noisy. A gap is at Γ. It passes over one filled level for every 20 anions, and up to as many empty ones that are spread over fewer than ten atoms. The optical permittivity is from r²SCAN in VASP.", "check_against_measurements": {"summary": "Barriers for holes were compared with 18 photoemission values from three groups, mostly of simple oxides on GaN. A change of insulator within one group's values was 0.63 eV off, against 1.03 eV for predicting no change, but among the metal oxides alone it was hardly better than predicting no change. Barriers for electrons failed the same check (1.6 eV off, no better than no change), and oxynitrides, the interface's own dipole and the other properties are unchecked.", "properties": {"barrier for holes": {"bar": "missed, with an error in a change of 0.63 eV, where 0.5 was allowed and predicting no change gives 1.03", "least_change_taken_as_resolved": "0.65 eV"}}, "failed": {"barrier for electrons": "an error in a change of 1.63 eV, against a bar of 0.50 and 1.60 for predicting no change"}}, "known_limit": "Against 12 measured cases on GaN and SiC, ten of this method's conduction edges were within about 0.8 eV, as often high as low. MgO's was about 3 eV too low, and that of an oxide of Al and Ti 1.5 eV too high. So a change in the barrier for electrons between insulators was no better than predicting none.", "caveats": ["By our own rule, a cell is partly crystallised if its cations' strongest Bragg peak is over half a perfect crystal's. Glassy ones have 0.15 to 0.4 of it, and some lie between.", "The hybrid's gaps of these glasses can miss those of real films by about 2 eV either way. Silica's is 9.9 eV against a measured 8.9 (Afanas'ev and Stesmans, 2000), and MgO's barriers on GaN are 2.3 eV for holes and 0.1 for electrons, against a measured 1.2 and 2.8 (Supardan and colleagues, 2019)."], "quench_ps": 14.1, "partly_crystallised": false, "gap_ev": {"r2scan": 1.866, "hse06": 2.432, "dielectric_dependent_pbe0": 2.937, "dielectric_dependent_pbe0_with_vibrations": 2.998}, "cations": {"Ba": {"anions_around": 5.2, "median_bond_angstrom": 2.729}, "Hf": {"anions_around": 4.769, "median_bond_angstrom": 2.038}}, "largest_force_left_ev_angstrom": 0.038, "structure_from_learned_potential": {"lattice_angstrom": [[12.535, 0.0, 0.0], [0.0, 12.535, 0.0], [0.0, 0.0, 12.535]], "sites_fractional": [["O", 0.4147, 0.0305, 0.5098], ["Hf", 0.9035, 0.3854, 0.245], ["Hf", 0.2282, 0.5154, 0.272], ["Ba", 0.4159, 0.1698, 0.6615], ["O", 0.1276, 0.0244, 0.9069], ["Ba", 0.6957, 0.1802, 0.2167], ["Ba", 0.189, 0.0096, 0.1419], ["Ba", 0.4375, 0.878, 0.6313], ["N", 0.4087, 0.8652, 0.2116], ["Hf", 0.2779, 0.0753, 0.889], ["O", 0.2931, 0.0534, 0.3197], ["N", 0.7954, 0.8848, 0.6001], ["O", 0.7356, 0.2638, 0.9913], ["Ba", 0.4234, 0.5419, 0.9063], ["Ba", 0.1905, 0.7099, 0.5822], ["O", 0.5211, 0.8339, 0.4396], ["O", 0.958, 0.0419, 0.1199], ["O", 0.5288, 0.0258, 0.3082], ["N", 0.6038, 0.4776, 0.9848], ["Ba", 0.876, 0.2804, 0.5009], ["Ba", 0.1511, 0.821, 0.8977], ["O", 0.046, 0.9904, 0.3483], ["O", 0.3082, 0.3824, 0.3161], ["Hf", 0.7238, 0.5487, 0.3292], ["O", 0.7803, 0.6194, 0.7139], ["N", 0.869, 0.471, 0.3918], ["O", 0.9625, 0.7543, 0.9215], ["Ba", 0.6511, 0.0347, 0.4746], ["O", 0.0578, 0.4429, 0.5524], ["O", 0.3517, 0.9964, 0.7745], ["Ba", 0.1896, 0.026, 0.5041], ["O", 0.6092, 0.8061, 0.7515], ["O", 0.4679, 0.3408, 0.5606], ["N", 0.9229, 0.2294, 0.2918], ["O", 0.0245, 0.683, 0.4759], ["Ba", 0.9904, 0.0272, 0.7402], ["Hf", 0.4775, 0.024, 0.1457], ["N", 0.07, 0.4433, 0.2766], ["O", 0.8359, 0.5077, 0.9293], ["O", 0.2876, 0.8367, 0.4476], ["Ba", 0.7414, 0.1951, 0.792], ["Hf", 0.9321, 0.0667, 0.2714], ["N", 0.6535, 0.2456, 0.4264], ["N", 0.8147, 0.9882, 0.8322], ["Ba", 0.1206, 0.3096, 0.7179], ["Ba", 0.8716, 0.4536, 0.7349], ["Ba", 0.0162, 0.5571, 0.0239], ["O", 0.597, 0.6213, 0.2525], ["O", 0.9259, 0.3844, 0.0864], ["Hf", 0.4011, 0.9334, 0.3673], ["Ba", 0.6401, 0.8281, 0.2488], ["Ba", 0.6716, 0.6931, 0.5708], ["O", 0.9394, 0.2289, 0.7392], ["Ba", 0.4361, 0.2085, 0.3646], ["Ba", 0.2819, 0.4093, 0.5229], ["Ba", 0.5015, 0.901, 0.9113], ["O", 0.2339, 0.5811, 0.4139], ["N", 0.6071, 0.9701, 0.078], ["Ba", 0.8394, 0.9115, 0.0137], ["O", 0.1901, 0.8028, 0.1026], ["Ba", 0.7056, 0.6522, 0.8938], ["Ba", 0.8944, 0.8375, 0.4306], ["Hf", 0.7506, 0.4166, 0.0327], ["Ba", 0.5066, 0.4579, 0.1737], ["Ba", 0.1541, 0.2484, 0.2891], ["Ba", 0.9705, 0.2111, 0.9978], ["Ba", 0.5083, 0.2474, 0.9767], ["O", 0.3617, 0.3968, 0.0257], ["N", 0.7433, 0.4342, 0.2011], ["Hf", 0.7094, 0.9307, 0.725], ["Ba", 0.1394, 0.7643, 0.3033], ["O", 0.392, 0.7335, 0.9657], ["N", 0.3307, 0.6129, 0.1926], ["Ba", 0.9287, 0.7557, 0.7207], ["N", 0.2903, 0.2333, 0.8542], ["N", 0.3668, 0.0389, 0.0169], ["O", 0.6235, 0.5102, 0.4499], ["O", 0.7989, 0.9967, 0.3129], ["Ba", 0.4439, 0.6557, 0.3773], ["Hf", 0.6187, 0.3638, 0.5227], ["O", 0.2281, 0.2184, 0.5597], ["O", 0.7674, 0.6962, 0.3719], ["O", 0.612, 0.0516, 0.6884], ["Hf", 0.3394, 0.7537, 0.1147], ["O", 0.7249, 0.3463, 0.6396], ["O", 0.1232, 0.4076, 0.9105], ["Hf", 0.0148, 0.5303, 0.4231], ["Hf", 0.2336, 0.3199, 0.9786], ["O", 0.1085, 0.8569, 0.6781], ["N", 0.0642, 0.5678, 0.2546], ["O", 0.5003, 0.1916, 0.1611], ["O", 0.163, 0.2265, 0.0852]]}, "structure_after_r2scan": {"lattice_angstrom": [[12.603, 0.066, -0.214], [0.066, 12.413, 0.021], [-0.214, 0.021, 12.74]], "sites_fractional": [["O", 0.421, 0.034, 0.5098], ["Hf", 0.9022, 0.3873, 0.2412], ["Hf", 0.2278, 0.5134, 0.275], ["Ba", 0.416, 0.1696, 0.664], ["O", 0.1335, 0.0104, 0.9027], ["Ba", 0.6948, 0.1782, 0.2163], ["Ba", 0.193, 0.0098, 0.143], ["Ba", 0.4427, 0.8728, 0.6317], ["N", 0.4074, 0.8667, 0.2174], ["Hf", 0.2805, 0.0647, 0.8871], ["O", 0.295, 0.0578, 0.3203], ["N", 0.7787, 0.8966, 0.599], ["O", 0.7346, 0.2572, 0.9987], ["Ba", 0.4044, 0.5384, 0.9086], ["Ba", 0.1811, 0.7194, 0.5756], ["O", 0.5249, 0.8355, 0.4434], ["O", 0.9539, 0.0383, 0.1177], ["O", 0.5302, 0.026, 0.3085], ["N", 0.596, 0.4646, 0.9807], ["Ba", 0.8723, 0.2774, 0.4928], ["Ba", 0.155, 0.8063, 0.9143], ["O", 0.0502, 0.9962, 0.3434], ["O", 0.3055, 0.3783, 0.3225], ["Hf", 0.7262, 0.5524, 0.3294], ["O", 0.7943, 0.6306, 0.7052], ["N", 0.8709, 0.4668, 0.3883], ["O", 0.9662, 0.7514, 0.9277], ["Ba", 0.6475, 0.0405, 0.4789], ["O", 0.0592, 0.4453, 0.5506], ["O", 0.355, 0.9889, 0.7744], ["Ba", 0.1912, 0.0266, 0.5031], ["O", 0.6152, 0.8169, 0.7604], ["O", 0.4727, 0.3312, 0.5477], ["N", 0.9209, 0.2286, 0.286], ["O", 0.0239, 0.6823, 0.4615], ["Ba", 0.9976, 0.0375, 0.7416], ["Hf", 0.4787, 0.0203, 0.1463], ["N", 0.0699, 0.4395, 0.2778], ["O", 0.8261, 0.4948, 0.9171], ["O", 0.2912, 0.8394, 0.4453], ["Ba", 0.7464, 0.211, 0.7927], ["Hf", 0.9314, 0.0649, 0.2665], ["N", 0.6636, 0.2531, 0.4224], ["N", 0.8245, 0.9899, 0.8311], ["Ba", 0.1266, 0.3152, 0.7231], ["Ba", 0.8849, 0.4593, 0.7197], ["Ba", 0.0086, 0.5515, 0.0156], ["O", 0.596, 0.6255, 0.257], ["O", 0.9217, 0.3844, 0.0855], ["Hf", 0.4026, 0.9358, 0.3696], ["Ba", 0.6447, 0.8316, 0.2602], ["Ba", 0.6779, 0.7045, 0.5606], ["O", 0.9432, 0.2362, 0.7462], ["Ba", 0.4384, 0.2117, 0.3597], ["Ba", 0.2838, 0.4107, 0.5279], ["Ba", 0.4999, 0.8872, 0.9186], ["O", 0.2322, 0.5818, 0.413], ["N", 0.6067, 0.9634, 0.0825], ["Ba", 0.8363, 0.9087, 0.0113], ["O", 0.1913, 0.7991, 0.1078], ["Ba", 0.6861, 0.6308, 0.8658], ["Ba", 0.9087, 0.853, 0.4536], ["Hf", 0.7468, 0.4134, 0.03], ["Ba", 0.5079, 0.4623, 0.1712], ["Ba", 0.1515, 0.244, 0.2948], ["Ba", 0.9684, 0.2128, 0.9982], ["Ba", 0.509, 0.2472, 0.9745], ["O", 0.3553, 0.3918, 0.0323], ["N", 0.7437, 0.4415, 0.1958], ["Hf", 0.7085, 0.9429, 0.7285], ["Ba", 0.1319, 0.7623, 0.3012], ["O", 0.3851, 0.7273, 0.979], ["N", 0.3331, 0.6105, 0.2039], ["Ba", 0.9256, 0.7729, 0.7326], ["N", 0.2877, 0.2264, 0.8615], ["N", 0.3669, 0.0275, 0.0168], ["O", 0.628, 0.5142, 0.4476], ["O", 0.803, 0.9976, 0.3163], ["Ba", 0.4445, 0.6533, 0.386], ["Hf", 0.6209, 0.3672, 0.5188], ["O", 0.2264, 0.2193, 0.573], ["O", 0.7744, 0.6984, 0.3741], ["O", 0.6159, 0.0698, 0.694], ["Hf", 0.3409, 0.7505, 0.1254], ["O", 0.7307, 0.3527, 0.6344], ["O", 0.1175, 0.3942, 0.9219], ["Hf", 0.0164, 0.5267, 0.4192], ["Hf", 0.2319, 0.3082, 0.9874], ["O", 0.0719, 0.8825, 0.6166], ["N", 0.064, 0.5612, 0.249], ["O", 0.5009, 0.1889, 0.1579], ["O", 0.1621, 0.2177, 0.0932]]}, "run_times": ["r²SCAN and HSE06 on the channel's crystal in our DFT code (8 atoms): 8 s on 16 vCPUs (Intel Xeon).", "melt, quench and vibrations of the glass with PET-MAD, 6 runs (92 atoms): 1,014 to 1,491 s each on 4 vCPUs (AMD EPYC, Intel Xeon).", "r²SCAN relaxation of the glass in our DFT code, 6 runs (92 atoms): 369 to 1,462 s each on 16 vCPUs (Intel Xeon).", "levels of the glass in our DFT code, once with HSE06 and twice with dielectric-dependent PBE0, 6 runs (92 atoms): 585 to 934 s each on 16 vCPUs (Intel Xeon).", "melt and quench of the insulator on the channel with PET-MAD, 10 runs (270 atoms): 1,152 to 1,790 s each on 16 vCPUs (AMD EPYC, Intel Xeon).", "r²SCAN relaxation of the stack in our DFT code, 10 runs (366 atoms): 453 to 1,149 s each on 16 vCPUs (Intel Xeon)."]}